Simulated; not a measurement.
{"formula": "TmPO4", "space_group": "I4_1/amd", "property": "the elastic constants, and the bulk, shear and Young's moduli", "method": {"name": "small strains, starting from the crystal as relaxed in vdW-DF2", "program": "VASP 6.6.1", "run_in": "vdW-DF2", "as_run": ["VASP strained the relaxed crystal, in vdW-DF2."], "in_general": "The cell is strained slightly along each independent direction, its atoms are relaxed, and the elastic constants are read from the stresses, in the ground state's own method and magnetic order. The moduli are Hill's means for a dense polycrystal at 0 K. They say how a perfect crystal gives at first, and nothing of when it yields or breaks. Our DFT code, VASP or ABINIT gives the forces and stresses, and our own scripts fit the constants to them. Outside our DFT code they also relax the atoms, and they correct VASP's stress for its cutoff.", "caveats": ["Our PAW files hold the 4f electrons of Tm in the core, as those of a trivalent ion, so its 4f moments and levels are left out unless a method treats that shell by name."]}, "notes": ["VASP strained the relaxed crystal, in vdW-DF2."], "caution": "Some of these results are doubtful; see the notes after them.", "values": {"bulk_modulus_in_GPa": 142, "shear_modulus_in_GPa": 68, "Young's_modulus_in_GPa": 176}, "structure": {"origin_choice": 2, "cell": {"a": 6.936, "c": 6.106}, "sites": [["Tm", "4a", 0, 0.75, 0.125], ["P", "4b", 0, 0.25, 0.375], ["O", "16h", 0, 0.0745, 0.2137]], "relaxed_in": "vdW-DF2", "starting_structure": "a measured one from the Crystallography Open Database"}, "notes_on_the_results": {"notes": ["Elastic constants in GPa (atoms relaxed under strains of about 1%, x along a and y in the plane of a and b): C₁₁ = 269, C₁₂ = 27.3, C₁₃ = 93.7, C₃₃ = 350, C₄₄ = 77.1, C₆₆ = 22.1.", "A polycrystal, by Hill's mean: bulk modulus 142 GPa, shear modulus 68.0 GPa, Young's modulus 176 GPa, Poisson's ratio 0.29. The crystal is so anisotropic that the mean is only a rough guide, since Reuss's and Voigt's bounds put the shear modulus between 55.8 and 80.2 GPa."]}, "run_times": {"this_calculation": ["The learned potential PET-OMat, finite-difference Hessian to precondition DFT's relaxation, 4 runs (12 atoms): 11 to 13 s each on 4 vCPUs (Intel Xeon), summing to 47 s.", "VASP, vdW-DF2 relaxation in a fixed cell for the elastic constants, 4 runs (12 atoms, 5×5×5 k-mesh): from 85 s (2 steps) to 4.0 min (4 steps) on 16 vCPUs (AMD EPYC), summing to 9.4 min.", "Together these used 2.6 vCPU-hours."]}}